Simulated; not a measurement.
{"series": "ZrO2 with 1 Mg on cation sites, 1 anion vacancy and n uncompensated anion vacancies, in a cell of 32 formula units, stress-free", "what_changes": "the number n", "about": "These values are gathered from the members' own records, and the series may have further members that aren't given here. A pair of members is compared in the methods that have both. The methods disagree on it if two put it in opposite orders, each by more than any stated margin, and it's otherwise too close to tell if one is within that margin. Signs are counted likewise. A percentage is null where the mean size is within the margin. Agreement between methods doesn't show that they're right.", "quantities": [{"quantity": "the monoclinic (P2₁/c) phase's energy over the polar phase's, in meV per formula unit", "methods_and_checks": ["DFT, from structures that the learned potential PET-MAD proposed. Each semilocal functional has its own relaxations, and any other method is a single point on those of r²SCAN+rVV10. The nearest checks against measurements follow, for r²SCAN+rVV10. The tetragonal phase's energy over the monoclinic's at 0 K, against the heats of that change in hot HfO2 and ZrO2: 28% too high on 2 values (mark 30%); the change is 98% off. This missed our marks. Whether the dopants with which one lab found a high remanent polarisation (Y, La, Sr, Ba, Nd, Sm and Er) favour polar over monoclinic HfO2, at 6.25%, more than those with a low one (Al, Ga, In, Mg, Co and Ni): 42 of 42 pairs go the right way. This met our marks. The order within either group wasn't tested. Which way HfO2's phases move with more Y, Sr, Ba, Mg or Ce, against experiment: 5 of 6 go the right way. This met our marks. The wrong one is Mg's."], "members": [{"member": "n = 0 (Zr31MgO63)", "r²SCAN+rVV10": -33.8, "r²SCAN": -49.4, "PBEsol": -51.2, "LDA": -38.1, "HSE06": -62.5}, {"member": "n = 1 (Zr31MgO62)", "r²SCAN+rVV10": -27.2, "r²SCAN": -43.1, "PBEsol": -44.3, "LDA": -31.0, "HSE06": -55.5}, {"member": "n = 2 (Zr31MgO61)", "r²SCAN+rVV10": -25.2, "r²SCAN": -41.4, "PBEsol": -41.4, "LDA": -28.7, "HSE06": -53.9}], "agreement": {"margin": 2.0, "all methods": {"on_each_member's_sign": {"agree": 3, "disagree": 0}, "on_each_pair's_order": {"agree": 2, "disagree": 0, "too_close_to_tell": 1}}, "r²SCAN against r²SCAN+rVV10": {"on_each_member's_sign": {"agree": 3, "disagree": 0}, "on_each_pair's_order": {"agree": 2, "disagree": 0, "too_close_to_tell": 1}, "mean_difference": -15.9, "mean_absolute_difference_as_percent_of_the_mean_size": 55.3, "mean_absolute_difference_in_changes_between_members_as_percent_of_their_mean_size": 7.0}, "PBEsol against r²SCAN+rVV10": {"on_each_member's_sign": {"agree": 3, "disagree": 0}, "on_each_pair's_order": {"agree": 2, "disagree": 0, "too_close_to_tell": 1}, "mean_difference": -16.9, "mean_absolute_difference_as_percent_of_the_mean_size": 58.8, "mean_absolute_difference_in_changes_between_members_as_percent_of_their_mean_size": 14.0}, "LDA against r²SCAN+rVV10": {"on_each_member's_sign": {"agree": 3, "disagree": 0}, "on_each_pair's_order": {"agree": 2, "disagree": 0, "too_close_to_tell": 1}, "mean_difference": -3.87, "mean_absolute_difference_as_percent_of_the_mean_size": 13.5, "mean_absolute_difference_in_changes_between_members_as_percent_of_their_mean_size": 9.3}, "HSE06 against r²SCAN+rVV10": {"on_each_member's_sign": {"agree": 3, "disagree": 0}, "on_each_pair's_order": {"agree": 2, "disagree": 0, "too_close_to_tell": 1}, "mean_difference": -28.6, "mean_absolute_difference_as_percent_of_the_mean_size": 99.4, "mean_absolute_difference_in_changes_between_members_as_percent_of_their_mean_size": 4.7}}}, {"quantity": "the tetragonal (P4₂/nmc) phase's energy over the polar phase's, in meV per formula unit", "methods_and_checks": ["DFT, from structures that the learned potential PET-MAD proposed. Each semilocal functional has its own relaxations, and any other method is a single point on those of r²SCAN+rVV10. The nearest checks against measurements follow, for r²SCAN+rVV10. The tetragonal phase's energy over the monoclinic's at 0 K, against the heats of that change in hot HfO2 and ZrO2: 28% too high on 2 values (mark 30%); the change is 98% off. This missed our marks. Whether the dopants with which one lab found a high remanent polarisation (Y, La, Sr, Ba, Nd, Sm and Er) favour polar over monoclinic HfO2, at 6.25%, more than those with a low one (Al, Ga, In, Mg, Co and Ni): 42 of 42 pairs go the right way. This met our marks. The order within either group wasn't tested. Which way HfO2's phases move with more Y, Sr, Ba, Mg or Ce, against experiment: 5 of 6 go the right way. This met our marks. The wrong one is Mg's."], "members": [{"member": "n = 0 (Zr31MgO63)", "r²SCAN+rVV10": 15.5, "r²SCAN": 20.7, "PBEsol": 15.1, "LDA": -2.2, "HSE06": 21.6}, {"member": "n = 1 (Zr31MgO62)", "r²SCAN+rVV10": 11.8, "r²SCAN": 16.5, "PBEsol": 11.5, "LDA": -4.7, "HSE06": 17.4}, {"member": "n = 2 (Zr31MgO61)", "r²SCAN+rVV10": 10.0, "r²SCAN": 14.3, "PBEsol": 9.9, "LDA": -5.9, "HSE06": 15.5}], "agreement": {"margin": 2.0, "all methods": {"on_each_member's_sign": {"agree": 0, "disagree": 3}, "on_each_pair's_order": {"agree": 2, "disagree": 0, "too_close_to_tell": 1}}, "r²SCAN against r²SCAN+rVV10": {"on_each_member's_sign": {"agree": 3, "disagree": 0}, "on_each_pair's_order": {"agree": 2, "disagree": 0, "too_close_to_tell": 1}, "mean_difference": 4.73, "mean_absolute_difference_as_percent_of_the_mean_size": 38.1, "mean_absolute_difference_in_changes_between_members_as_percent_of_their_mean_size": 16.4}, "PBEsol against r²SCAN+rVV10": {"on_each_member's_sign": {"agree": 3, "disagree": 0}, "on_each_pair's_order": {"agree": 2, "disagree": 0, "too_close_to_tell": 1}, "mean_difference": -0.267, "mean_absolute_difference_as_percent_of_the_mean_size": 2.1, "mean_absolute_difference_in_changes_between_members_as_percent_of_their_mean_size": 5.5}, "LDA against r²SCAN+rVV10": {"on_each_member's_sign": {"agree": 0, "disagree": 3}, "on_each_pair's_order": {"agree": 2, "disagree": 0, "too_close_to_tell": 1}, "mean_difference": -16.7, "mean_absolute_difference_as_percent_of_the_mean_size": 134.3, "mean_absolute_difference_in_changes_between_members_as_percent_of_their_mean_size": 32.7}, "HSE06 against r²SCAN+rVV10": {"on_each_member's_sign": {"agree": 3, "disagree": 0}, "on_each_pair's_order": {"agree": 2, "disagree": 0, "too_close_to_tell": 1}, "mean_difference": 5.73, "mean_absolute_difference_as_percent_of_the_mean_size": 46.1, "mean_absolute_difference_in_changes_between_members_as_percent_of_their_mean_size": 10.9}}}, {"quantity": "the polar phase's gap, in eV", "methods_and_checks": ["DFT, from structures that the learned potential PET-MAD proposed. Each semilocal functional has its own relaxations, and any other method is a single point on those of r²SCAN+rVV10. The gap counts a defect's level. The nearest checks against measurements follow. The HSE06 gap, against a film of Hf0.5Zr0.5O2: 6% too high on 1 value (mark 10%). This met our marks."], "members": [{"member": "n = 0 (Zr31MgO63)", "r²SCAN+rVV10": 4.0, "r²SCAN": 4.07, "PBEsol": 3.59, "LDA": 3.56, "HSE06": 5.14}, {"member": "n = 1 (Zr31MgO62)", "r²SCAN+rVV10": 1.73, "r²SCAN": 1.76, "PBEsol": 1.46, "LDA": 1.4, "HSE06": 2.4}, {"member": "n = 2 (Zr31MgO61)", "r²SCAN+rVV10": 1.56, "r²SCAN": 1.57, "PBEsol": 1.23, "LDA": 1.18, "HSE06": 2.22}], "agreement": {"margin": 0.03, "all methods": {"on_each_member's_sign": {"agree": 3, "disagree": 0}, "on_each_pair's_order": {"agree": 3, "disagree": 0}}, "r²SCAN against r²SCAN+rVV10": {"on_each_member's_sign": {"agree": 3, "disagree": 0}, "on_each_pair's_order": {"agree": 3, "disagree": 0}, "mean_difference": 0.0367, "mean_absolute_difference_as_percent_of_the_mean_size": 1.5, "mean_absolute_difference_in_changes_between_members_as_percent_of_their_mean_size": 2.5}, "PBEsol against r²SCAN+rVV10": {"on_each_member's_sign": {"agree": 3, "disagree": 0}, "on_each_pair's_order": {"agree": 3, "disagree": 0}, "mean_difference": -0.337, "mean_absolute_difference_as_percent_of_the_mean_size": 13.9, "mean_absolute_difference_in_changes_between_members_as_percent_of_their_mean_size": 5.7}, "LDA against r²SCAN+rVV10": {"on_each_member's_sign": {"agree": 3, "disagree": 0}, "on_each_pair's_order": {"agree": 3, "disagree": 0}, "mean_difference": -0.383, "mean_absolute_difference_as_percent_of_the_mean_size": 15.8, "mean_absolute_difference_in_changes_between_members_as_percent_of_their_mean_size": 4.5}, "HSE06 against r²SCAN+rVV10": {"on_each_member's_sign": {"agree": 3, "disagree": 0}, "on_each_pair's_order": {"agree": 3, "disagree": 0}, "mean_difference": 0.823, "mean_absolute_difference_as_percent_of_the_mean_size": 33.9, "mean_absolute_difference_in_changes_between_members_as_percent_of_their_mean_size": 19.7}}}, {"quantity": "the barrier to uniform reversal by the tetragonal structure, in meV per formula unit", "methods_and_checks": ["DFT, from structures that the learned potential PET-MAD proposed. Each semilocal functional has its own relaxations, and any other method is a single point on those of r²SCAN+rVV10. A barrier is its top over the starting state, so it leaves out the larger climb from any lower structure on the way. Barriers have no measured values. The nearest checks against measurements follow, for r²SCAN+rVV10. The steepest slope of a uniform reversal's energy against its polarisation, on the route where it's least, against the coercive fields along c of (111) HfO2 films with Ce, Y or Zr: 7.7 times as large on 5 values (mark 50%). This missed our marks. Films switch by nuclei and moving walls."], "members": [{"member": "n = 0 (Zr31MgO63)", "r²SCAN+rVV10": 30.8, "r²SCAN": 30.9, "PBEsol": 30.1, "LDA": 26.3, "HSE06": 30.5}, {"member": "n = 1 (Zr31MgO62)", "r²SCAN+rVV10": 38.4, "r²SCAN": 37.6, "PBEsol": 37.4, "LDA": 35.1, "HSE06": 37.0}, {"member": "n = 2 (Zr31MgO61)", "r²SCAN+rVV10": 42.5, "r²SCAN": 41.3, "PBEsol": 41.3, "LDA": 40.4, "HSE06": 40.3}], "agreement": {"margin": 2.0, "all methods": {"on_each_member's_sign": {"agree": 3, "disagree": 0}, "on_each_pair's_order": {"agree": 3, "disagree": 0}}, "r²SCAN against r²SCAN+rVV10": {"on_each_member's_sign": {"agree": 3, "disagree": 0}, "on_each_pair's_order": {"agree": 3, "disagree": 0}, "mean_difference": -0.633, "mean_absolute_difference_as_percent_of_the_mean_size": 1.9, "mean_absolute_difference_in_changes_between_members_as_percent_of_their_mean_size": 11.1}, "PBEsol against r²SCAN+rVV10": {"on_each_member's_sign": {"agree": 3, "disagree": 0}, "on_each_pair's_order": {"agree": 3, "disagree": 0}, "mean_difference": -0.967, "mean_absolute_difference_as_percent_of_the_mean_size": 2.6, "mean_absolute_difference_in_changes_between_members_as_percent_of_their_mean_size": 4.3}, "LDA against r²SCAN+rVV10": {"on_each_member's_sign": {"agree": 3, "disagree": 0}, "on_each_pair's_order": {"agree": 3, "disagree": 0}, "mean_difference": -3.3, "mean_absolute_difference_as_percent_of_the_mean_size": 8.9, "mean_absolute_difference_in_changes_between_members_as_percent_of_their_mean_size": 20.5}, "HSE06 against r²SCAN+rVV10": {"on_each_member's_sign": {"agree": 3, "disagree": 0}, "on_each_pair's_order": {"agree": 3, "disagree": 0}, "mean_difference": -1.3, "mean_absolute_difference_as_percent_of_the_mean_size": 3.5, "mean_absolute_difference_in_changes_between_members_as_percent_of_their_mean_size": 16.2}}}, {"quantity": "the barrier to uniform reversal across the cation planes, in meV per formula unit", "methods_and_checks": ["DFT, from structures that the learned potential PET-MAD proposed. Each semilocal functional has its own relaxations, and any other method is a single point on those of r²SCAN+rVV10. A barrier is its top over the starting state, so it leaves out the larger climb from any lower structure on the way. Barriers have no measured values. The nearest checks against measurements follow, for r²SCAN+rVV10. The steepest slope of a uniform reversal's energy against its polarisation, on the route where it's least, against the coercive fields along c of (111) HfO2 films with Ce, Y or Zr: 7.7 times as large on 5 values (mark 50%). This missed our marks. Films switch by nuclei and moving walls."], "members": [{"member": "n = 0 (Zr31MgO63)", "r²SCAN+rVV10": 124.9, "r²SCAN": 135.9, "PBEsol": 129.3, "LDA": 126.6, "HSE06": 155.0}, {"member": "n = 1 (Zr31MgO62)", "r²SCAN+rVV10": 121.9, "r²SCAN": 134.1, "PBEsol": 124.8, "LDA": 119.7, "HSE06": 154.0}, {"member": "n = 2 (Zr31MgO61)", "r²SCAN+rVV10": 118.8, "r²SCAN": 132.0, "PBEsol": 120.1, "LDA": 113.3, "HSE06": 152.2}], "agreement": {"margin": 2.0, "all methods": {"on_each_member's_sign": {"agree": 3, "disagree": 0}, "on_each_pair's_order": {"agree": 1, "disagree": 0, "too_close_to_tell": 2}}, "r²SCAN against r²SCAN+rVV10": {"on_each_member's_sign": {"agree": 3, "disagree": 0}, "on_each_pair's_order": {"agree": 2, "disagree": 0, "too_close_to_tell": 1}, "mean_difference": 12.1, "mean_absolute_difference_as_percent_of_the_mean_size": 10.0, "mean_absolute_difference_in_changes_between_members_as_percent_of_their_mean_size": 36.1}, "PBEsol against r²SCAN+rVV10": {"on_each_member's_sign": {"agree": 3, "disagree": 0}, "on_each_pair's_order": {"agree": 3, "disagree": 0}, "mean_difference": 2.87, "mean_absolute_difference_as_percent_of_the_mean_size": 2.4, "mean_absolute_difference_in_changes_between_members_as_percent_of_their_mean_size": 50.8}, "LDA against r²SCAN+rVV10": {"on_each_member's_sign": {"agree": 3, "disagree": 0}, "on_each_pair's_order": {"agree": 3, "disagree": 0}, "mean_difference": -2.0, "mean_absolute_difference_as_percent_of_the_mean_size": 2.6, "mean_absolute_difference_in_changes_between_members_as_percent_of_their_mean_size": 118.0}, "HSE06 against r²SCAN+rVV10": {"on_each_member's_sign": {"agree": 3, "disagree": 0}, "on_each_pair's_order": {"agree": 1, "disagree": 0, "too_close_to_tell": 2}, "mean_difference": 31.9, "mean_absolute_difference_as_percent_of_the_mean_size": 26.1, "mean_absolute_difference_in_changes_between_members_as_percent_of_their_mean_size": 54.1}}}, {"quantity": "the barrier on the lowest free path found, in meV per formula unit", "methods_and_checks": ["DFT, from structures that the learned potential PET-MAD proposed. Each semilocal functional has its own relaxations, and any other method is a single point on those of r²SCAN+rVV10. A barrier is its top over the starting state, so it leaves out the larger climb from any lower structure on the way. On a free path the rows of atoms needn't reverse in step, so its barrier depends on the cell's size. The main method is r²SCAN+rVV10. The other methods have only the saddle that is highest in the main one. Barriers have no measured values. The nearest checks against measurements follow, for r²SCAN+rVV10. The steepest slope of a uniform reversal's energy against its polarisation, on the route where it's least, against the coercive fields along c of (111) HfO2 films with Ce, Y or Zr: 7.7 times as large on 5 values (mark 50%). This missed our marks. Films switch by nuclei and moving walls."], "members": [{"member": "n = 0 (Zr31MgO63)", "r²SCAN+rVV10": 28.3, "r²SCAN": 29.0, "PBEsol": 27.7, "LDA": 22.6, "HSE06": 28.8}, {"member": "n = 1 (Zr31MgO62)", "note": "Its own record lists a doubt. ", "r²SCAN+rVV10": 34.8, "r²SCAN": 34.9, "PBEsol": 33.7, "LDA": 29.8, "HSE06": 34.6}, {"member": "n = 2 (Zr31MgO61)", "note": "No value, for a reason that its own record gives."}], "agreement": {"margin": 2.0, "all methods": {"on_each_member's_sign": {"agree": 2, "disagree": 0}, "on_each_pair's_order": {"agree": 1, "disagree": 0}}, "r²SCAN against r²SCAN+rVV10": {"on_each_member's_sign": {"agree": 2, "disagree": 0}, "on_each_pair's_order": {"agree": 1, "disagree": 0}, "mean_difference": 0.4, "mean_absolute_difference_as_percent_of_the_mean_size": 1.3, "mean_absolute_difference_in_changes_between_members_as_percent_of_their_mean_size": 9.2}, "PBEsol against r²SCAN+rVV10": {"on_each_member's_sign": {"agree": 2, "disagree": 0}, "on_each_pair's_order": {"agree": 1, "disagree": 0}, "mean_difference": -0.85, "mean_absolute_difference_as_percent_of_the_mean_size": 2.7, "mean_absolute_difference_in_changes_between_members_as_percent_of_their_mean_size": 7.7}, "LDA against r²SCAN+rVV10": {"on_each_member's_sign": {"agree": 2, "disagree": 0}, "on_each_pair's_order": {"agree": 1, "disagree": 0}, "mean_difference": -5.35, "mean_absolute_difference_as_percent_of_the_mean_size": 17.0, "mean_absolute_difference_in_changes_between_members_as_percent_of_their_mean_size": 10.8}, "HSE06 against r²SCAN+rVV10": {"on_each_member's_sign": {"agree": 2, "disagree": 0}, "on_each_pair's_order": {"agree": 1, "disagree": 0}, "mean_difference": 0.15, "mean_absolute_difference_as_percent_of_the_mean_size": 1.1, "mean_absolute_difference_in_changes_between_members_as_percent_of_their_mean_size": 10.8}}}, {"quantity": "the polarisation that reverses by the tetragonal structure, in μC/cm²", "methods_and_checks": ["DFT, from structures that the learned potential PET-MAD proposed. Each semilocal functional has its own relaxations, and any other method is a single point on those of r²SCAN+rVV10. The nearest checks against measurements follow, for r²SCAN+rVV10. The polarisation by the tetragonal route, against spontaneous ones inferred from Y-doped HfO2 films: 12% off on 3 values (mark 20%). This met our marks. That polarisation, against √3 times the remanent one of (111) HfO2 films with Ce, Y or Zr: 2.1 times as large on 5 values (mark 20%); the changes are 46% off; 2 of 2 go the right way. This missed our marks. A remanent value counts only the part of a film that is polar and switches."], "members": [{"member": "n = 0 (Zr31MgO63)", "r²SCAN+rVV10": 49.3, "r²SCAN": 47.4, "PBEsol": 50.0, "LDA": 51.7}, {"member": "n = 1 (Zr31MgO62)", "r²SCAN+rVV10": 49.4, "r²SCAN": 47.5, "PBEsol": 50.3, "LDA": 52.1}, {"member": "n = 2 (Zr31MgO61)", "r²SCAN+rVV10": 49.7, "r²SCAN": 47.7, "PBEsol": 50.6, "LDA": 52.2}], "agreement": {"margin": 0.3, "all methods": {"on_each_member's_sign": {"agree": 3, "disagree": 0}, "on_each_pair's_order": {"agree": 0, "disagree": 0, "too_close_to_tell": 3}}, "r²SCAN against r²SCAN+rVV10": {"on_each_member's_sign": {"agree": 3, "disagree": 0}, "on_each_pair's_order": {"agree": 0, "disagree": 0, "too_close_to_tell": 3}, "mean_difference": -1.93, "mean_absolute_difference_as_percent_of_the_mean_size": 3.9, "mean_absolute_difference_in_changes_between_members_as_percent_of_their_mean_size": null}, "PBEsol against r²SCAN+rVV10": {"on_each_member's_sign": {"agree": 3, "disagree": 0}, "on_each_pair's_order": {"agree": 1, "disagree": 0, "too_close_to_tell": 2}, "mean_difference": 0.833, "mean_absolute_difference_as_percent_of_the_mean_size": 1.7, "mean_absolute_difference_in_changes_between_members_as_percent_of_their_mean_size": null}, "LDA against r²SCAN+rVV10": {"on_each_member's_sign": {"agree": 3, "disagree": 0}, "on_each_pair's_order": {"agree": 1, "disagree": 0, "too_close_to_tell": 2}, "mean_difference": 2.53, "mean_absolute_difference_as_percent_of_the_mean_size": 5.1, "mean_absolute_difference_in_changes_between_members_as_percent_of_their_mean_size": null}}}, {"quantity": "the polarisation that reverses across the cation planes, in μC/cm²", "methods_and_checks": ["DFT, from structures that the learned potential PET-MAD proposed. Each semilocal functional has its own relaxations, and any other method is a single point on those of r²SCAN+rVV10. The nearest checks against measurements follow, for r²SCAN+rVV10. The polarisation by the tetragonal route, against spontaneous ones inferred from Y-doped HfO2 films: 12% off on 3 values (mark 20%). This met our marks. That polarisation, against √3 times the remanent one of (111) HfO2 films with Ce, Y or Zr: 2.1 times as large on 5 values (mark 20%); the changes are 46% off; 2 of 2 go the right way. This missed our marks. A remanent value counts only the part of a film that is polar and switches."], "members": [{"member": "n = 0 (Zr31MgO63)", "r²SCAN+rVV10": 65.6, "r²SCAN": 67.0, "PBEsol": 65.4, "LDA": 65.5}, {"member": "n = 1 (Zr31MgO62)", "r²SCAN+rVV10": 65.5, "r²SCAN": 66.9, "PBEsol": 65.3, "LDA": 65.3}, {"member": "n = 2 (Zr31MgO61)", "r²SCAN+rVV10": 65.9, "r²SCAN": 67.3, "PBEsol": 65.7, "LDA": 65.9}], "agreement": {"margin": 0.3, "all methods": {"on_each_member's_sign": {"agree": 3, "disagree": 0}, "on_each_pair's_order": {"agree": 1, "disagree": 0, "too_close_to_tell": 2}}, "r²SCAN against r²SCAN+rVV10": {"on_each_member's_sign": {"agree": 3, "disagree": 0}, "on_each_pair's_order": {"agree": 1, "disagree": 0, "too_close_to_tell": 2}, "mean_difference": 1.4, "mean_absolute_difference_as_percent_of_the_mean_size": 2.1, "mean_absolute_difference_in_changes_between_members_as_percent_of_their_mean_size": null}, "PBEsol against r²SCAN+rVV10": {"on_each_member's_sign": {"agree": 3, "disagree": 0}, "on_each_pair's_order": {"agree": 1, "disagree": 0, "too_close_to_tell": 2}, "mean_difference": -0.2, "mean_absolute_difference_as_percent_of_the_mean_size": 0.3, "mean_absolute_difference_in_changes_between_members_as_percent_of_their_mean_size": null}, "LDA against r²SCAN+rVV10": {"on_each_member's_sign": {"agree": 3, "disagree": 0}, "on_each_pair's_order": {"agree": 1, "disagree": 0, "too_close_to_tell": 2}, "mean_difference": -0.1, "mean_absolute_difference_as_percent_of_the_mean_size": 0.2, "mean_absolute_difference_in_changes_between_members_as_percent_of_their_mean_size": null}}}]}